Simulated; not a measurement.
{"formula": "Na3Sb", "space_group": "Fm-3m", "property": "dielectric response", "method": {"name": "r²SCAN perturbation theory for the field, and r²SCAN+rVV10 finite displacements for the vibrations, at 0 K", "program": "dft", "known_error": "In our tests against measurements, in r²SCAN, electronic permittivities of main-group and closed-shell compounds were typically 4% too high (65 crystals), and static ones from 20 to 40 were 16% off (20, mostly measured at room temperature)."}, "notes": ["In our tests on crystals that have gaps under 1.5 eV and no Pb or Bi, the electronic permittivity was up to 40% off.", "The indices and the reflectance, at normal incidence, hold well below the gap and above the vibrations, and the polarisability is by Clausius and Mossotti's relation.", "Tensors have x along a and y in the plane of a and b, and a Born tensor is that of the atom at its site's listed position, with a row for each direction of the field. An element's sites are numbered in the structure's order.", "The listed frequencies are harmonic, at Γ and transverse, with each degenerate set given once. Stability away from Γ wasn't calculated.", "The values leave out spin–orbit coupling.", "The remaining notes are on the crystal's structure and ground state.", "Without spin–orbit coupling, a narrow gap in r²SCAN+rVV10 of a compound of Sb, Te, Hg or Tl can be too wide as well as too narrow.", "With spin–orbit coupling a gap in r²SCAN+rVV10 is usually too narrow, so it needn't be nearer the real one than the gap without."], "caution": "Some of these results are doubtful; see the notes after them.", "structure": {"cell": {"a": 7.427}, "sites": [["Na", "4a", 0, 0, 0], ["Na", "8c", 0.25, 0.25, 0.25], ["Sb", "4b", 0.5, 0.5, 0.5]], "relaxed_in": "r²SCAN+rVV10", "starting_structure": "a calculated one from the Materials Cloud three-dimensional crystals database, as copied in the data set Massive Atomic Diversity"}, "values": {"static_permittivity": 20.2, "electronic_permittivity": 7.95, "ionic_permittivity": 12.2, "refractive_index": 2.82, "principal_refractive_indices": [2.82, 2.82, 2.82], "birefringence": 0.0, "reflectance_below_the_gap": 0.227, "electronic_polarisability_Å3_per_formula_unit": 17.1, "static_permittivity_tensor": [[20.2, 0, 0], [0, 20.2, 0], [0, 0, 20.2]], "electronic_permittivity_tensor": [[7.95, 0, 0], [0, 7.95, 0], [0, 0, 7.95]], "born_charges_e": [{"site": "Na1", "mean": 1.36}, {"site": "Na2", "mean": 0.86}, {"site": "Sb", "mean": -3.07}], "infrared_active_frequencies_cm-1": [89, 171], "permittivity_that_each_adds": [11.8, 0.41], "other_optical_frequencies_cm-1": [172], "highest_polar_longitudinal_frequency_cm-1": 180}, "ground_state": {"method": "r²SCAN+rVV10", "program": "dft", "energy_above_hull_meV_per_atom": 15, "magnetic_order": "none"}, "notes_on_the_results": {"notes": ["The least direct gap is only 1.17 eV in r²SCAN+rVV10, whose gaps are usually too narrow, so the electronic permittivity and the figures that grow with it may be too large. In our tests r²SCAN's ε∞ was 7% above measurement in GaAs, but 29% in Cu₂O, whose band edge has d states.", "Of the 12.2 that the ions add to the mean permittivity, 11.8 comes from the vibration at 89 cm⁻¹ (kinetic energy 73% Na and 27% Sb). The polar vibrations' mean frequency, weighted by what each adds and taken over inverse squares, is 91 cm⁻¹.", "The lowest optical vibration's kinetic energy is 73% Na and 27% Sb, and the highest one's 100% Na.", "The structure's symmetry forbids piezoelectricity.", "The remaining notes are on the crystal's structure and ground state.", "The crystal lies 15 meV per atom above another structure of this formula, a measured one (COD 1010292) in space group P6_3/mmc."]}, "run_times": {"this_property": ["r²SCAN+rVV10 finite-difference Γ-point phonons with their ground state (4 atoms, 6×6×6 k-mesh): 23 s on 4 vCPUs (Intel Xeon).", "r²SCAN+rVV10 finite-difference Γ-point phonons with their ground state (4 atoms, 1,024 k-points): 11 s on 16 vCPUs (Intel Xeon).", "r²SCAN DFPT permittivity and Born charges with their ground state (4 atoms, 6×6×6 k-mesh, 9×9×9 k-mesh for the density and further k-points of its own for the field's response): 26 s on 4 vCPUs (AMD EPYC).", "Together these used 6.2 vCPU-minutes."]}}